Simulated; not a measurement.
{"material": "amorphous SiO₂/largely crystalline HfO₂ with an oxide layer of 75% Pb and 25% Ce", "family": "dipole layers between amorphous silica and largely crystalline hafnia", "design": {"dopant": "Pb", "codopant": "Ce", "share": 25}, "added_cations_1e14_per_cm2": {"Ce": 1.81, "Pb": 5.44}, "method": "Learned potentials made this structure. NEP89 quenched the two films, and PET-MAD relaxed them, and then, with every mass set to 25 u, melted the middle of the stack at 5000 K, held it at 3200 K for 4.5 ps, cooled it to 1400 K in 9 ps and then to 100 K, and relaxed it. r²SCAN at 500 eV (PAW, Γ point, dipole correction) then relaxed it for up to 12 steps, towards 0.12 eV/Å. Atoms tagged 0 stayed where the potentials put them, and those tagged 2 moved as one body. The undoped stacks' and crystalline oxides' values were calculated beforehand in the DFT code, with the same PAW files. A threshold shift is the vacuum step of a blank, which is the same stack with a layer of HfO₂, less this stack's.", "check_against_measurements": "This method missed its check: for six elements, differences between mean shifts were 0.32 V off, where 0.25 was allowed and predicting no change gives 0.44. That supports a large change's direction, and not its size. The other quantities are unchecked. No measured shift was compared for Ce. No measured shift was compared for Pb.", "limits": "There is no silicon channel, gate metal or fixed charge, and the layer was put at the interface by hand. The potentials have no explicit long-range electrostatics. PET-MAD's energies favour large dipoles more than r²SCAN's do, so it probably exaggerates differences between layers. The slab's free faces can set its gap. The melt's height is fixed by an assumed volume for each oxide, which the added thickness mostly repeats.", "note": "This is one small glass. Its step scatters from glass to glass by 0.6 to 1.2 V, depending on the layer, so only the mean of many is a prediction. A state's shares are as the DFT code divides it among the atoms, and another division would give other shares.", "zero_of_the_shifts": "The blank only adds HfO₂ to HfO₂, which should shift nothing, yet its vacuum step lies 0.26 ± 0.05 V from that of the stack with no layer, for an unknown cause. So the zero of these shifts is unsure by about that much, and those from the blank were mostly more negative than the measured ones.", "threshold_shift_of_all_cells_V": {"mean": -0.707, "standard_error": 0.065, "cells": 122, "mean_from_the_stack_with_no_layer": -0.448}, "r2SCAN": {"vacuum_step_hafnia_less_silica_eV": -0.969, "slab_gap_eV": 1.317, "highest_filled_state_shares": {"O": 0.95, "Si": 0.0, "Hf": 0.04, "Pb": 0.01, "Ce": 0.0}, "lowest_empty_state_shares": {"O": 0.04, "Si": 0.0, "Hf": 0.0, "Pb": 0.0, "Ce": 0.96}, "threshold_shift_V": -0.888, "largest_force_left_eV_per_angstrom": 0.071, "dopants": {"Ce": {"effective_coordination_number": 6.22, "oxygen_bond_angstrom": 2.275, "share_of_its_oxygens_on_Si": 0.54, "share_of_its_oxygens_on_Hf": 0.46}, "Pb": {"effective_coordination_number": 3.64, "oxygen_bond_angstrom": 2.379, "share_of_its_oxygens_on_Si": 0.65, "share_of_its_oxygens_on_Hf": 0.47}}, "Si_O_Si_bridges": 41, "oxygens_on_one_Si": 14, "O_O_bonds": 0}, "structure_from_the_learned_potentials": {"cell_angstrom": [10.5, 10.5, 30.0], "elements": "O O Si O Si O O O O O Si Si O O O O O O O Si O O Si O O O O O Si O O O O Si O Si O Si O O Si O O O Si O O O Si O Si Si Si Si Si O O O O O O O O O Si Si Si Si O Si O Si Hf O O O Hf Hf O O O O O O Hf Hf O O O O O O O O O O O O O O O Hf Hf O O Hf Hf O O Hf Hf O O O Hf O O Hf Hf Hf O Hf O O O O O Hf O O Hf Hf O Hf O O O O Hf Hf O O Hf Hf O O O O Pb Pb O Pb O O O Ce Pb O Ce O Pb Pb", "tags": "000100110111100000111011001101010000010101100100101111111100111110000000112212212121222121111221222222112111122221221122112121122211211112121112111111111111111111", "positions_angstrom": [[3.497, 2.172, 6.451], [4.709, 10.22, 8.778], [0.591, 2.062, 8.813], [7.425, 2.561, 9.484], [2.102, 1.363, 6.461], [1.678, 7.81, 5.353], [0.911, 2.016, 10.399], [2.068, 1.676, 12.777], [9.574, 1.588, 8.469], [8.695, 0.646, 10.743], [6.072, 3.398, 9.353], [6.849, 3.532, 14.556], [5.581, 3.828, 10.807], [1.025, 2.388, 5.795], [9.637, 4.157, 6.544], [4.038, 8.484, 6.005], [7.383, 0.137, 8.42], [5.687, 0.768, 6.611], [4.402, 8.577, 10.736], [4.193, 4.408, 11.42], [9.996, 5.949, 10.672], [10.448, 8.305, 9.086], [4.411, 10.176, 10.367], [5.808, 2.276, 14.443], [1.365, 6.654, 7.733], [8.922, 6.267, 8.164], [8.143, 7.692, 10.275], [2.225, 7.632, 10.012], [2.509, 8.99, 6.111], [9.215, 9.067, 12.266], [2.26, 10.498, 5.586], [3.083, 0.555, 10.65], [4.19, 7.248, 8.382], [8.236, 1.189, 9.288], [9.948, 6.637, 5.818], [6.011, 10.142, 7.752], [7.526, 5.428, 6.124], [3.799, 7.285, 9.961], [5.747, 3.474, 6.526], [2.628, 6.414, 14.834], [4.978, 2.168, 7.065], [5.875, 4.71, 15.294], [4.24, 4.595, 12.996], [4.911, 2.234, 8.708], [9.001, 5.64, 6.672], [7.77, 3.978, 13.327], [5.216, 6.1, 6.486], [1.629, 1.094, 8.009], [0.77, 1.775, 13.763], [0.963, 3.523, 8.172], [1.263, 6.144, 15.606], [9.442, 7.004, 9.533], [6.138, 10.054, 12.707], [2.336, 1.89, 11.194], [8.074, 7.96, 11.875], [4.033, 5.887, 10.71], [8.288, 6.677, 12.824], [3.07, 3.316, 10.976], [6.573, 4.87, 8.578], [2.074, 9.091, 7.664], [7.523, 0.373, 13.084], [6.624, 8.553, 12.282], [10.102, 0.865, 13.086], [0.82, 7.39, 16.622], [8.928, 0.163, 12.267], [6.244, 4.941, 6.971], [4.938, 7.596, 7.013], [1.471, 7.997, 8.659], [6.199, 8.6, 7.286], [1.042, 6.544, 6.134], [1.518, 5.007, 5.851], [0.704, 3.779, 6.57], [9.773, 9.003, 20.448], [4.607, 5.164, 21.049], [6.329, 6.559, 22.832], [9.829, 4.036, 22.642], [6.429, 3.807, 20.547], [8.079, 5.443, 23.124], [8.075, 9.322, 24.578], [8.146, 2.615, 20.959], [6.329, 4.034, 22.64], [1.117, 5.145, 20.911], [2.829, 6.558, 22.834], [5.204, 9.967, 14.001], [4.578, 5.444, 23.124], [1.077, 0.196, 23.11], [8.082, 6.884, 24.644], [8.052, 5.211, 20.93], [9.828, 1.315, 22.824], [10.386, 5.995, 14.677], [8.042, 10.44, 20.969], [9.944, 2.476, 18.961], [3.03, 5.229, 19.04], [4.576, 9.323, 24.582], [4.579, 6.883, 24.647], [1.105, 2.659, 20.91], [6.326, 9.286, 22.628], [4.577, 4.069, 24.593], [9.829, 6.561, 22.822], [4.577, 1.628, 24.639], [9.829, 9.289, 22.626], [6.33, 8.033, 24.214], [4.58, 6.579, 19.513], [4.744, 2.706, 20.289], [2.829, 9.284, 22.628], [8.025, 6.522, 19.248], [9.892, 3.879, 20.542], [2.615, 2.454, 18.889], [4.466, 10.483, 20.724], [1.078, 5.444, 23.123], [9.829, 8.031, 24.209], [1.079, 4.07, 24.595], [1.078, 1.627, 24.641], [7.788, 3.196, 15.893], [2.829, 8.033, 24.215], [2.828, 1.31, 22.822], [4.556, 7.969, 20.932], [4.395, 1.343, 18.735], [9.829, 2.777, 24.222], [6.328, 2.776, 24.22], [2.589, 10.452, 18.768], [1.042, 1.26, 19.49], [8.077, 4.069, 24.596], [9.56, 7.774, 18.725], [2.827, 4.034, 22.639], [6.166, 5.24, 19.037], [9.756, 5.207, 19.026], [4.577, 0.194, 23.108], [1.074, 6.882, 24.644], [6.328, 1.311, 22.826], [8.194, 1.297, 19.435], [2.872, 3.83, 20.481], [8.078, 1.627, 24.642], [2.834, 9.111, 20.433], [1.125, 10.426, 20.996], [7.254, 2.977, 18.705], [1.047, 7.964, 20.475], [1.077, 9.322, 24.581], [6.624, 4.224, 17.255], [8.078, 0.197, 23.109], [3.08, 7.797, 18.822], [8.021, 7.973, 20.731], [6.266, 9.226, 20.446], [2.828, 2.776, 24.218], [7.86, 5.95, 17.203], [9.825, 0.005, 19.052], [0.222, 3.308, 13.835], [6.223, 7.787, 18.962], [6.288, 0.425, 15.684], [3.807, 3.0, 15.461], [1.335, 4.899, 16.67], [9.044, 7.496, 16.047], [6.37, 0.336, 18.974], [5.543, 0.27, 11.365], [4.986, 3.006, 17.435], [1.109, 6.448, 18.812], [2.436, 9.901, 16.349], [1.197, 1.296, 15.268], [9.598, 5.029, 12.698], [4.23, 0.652, 16.716], [4.692, 6.469, 14.038], [10.309, 3.244, 16.358]]}, "structure_after_r2SCAN": {"cell_angstrom": [10.5, 10.5, 30.0], "elements": "O O Si O Si O O O O O Si Si O O O O O O O Si O O Si O O O O O Si O O O O Si O Si O Si O O Si O O O Si O O O Si O Si Si Si Si Si O O O O O O O O O Si Si Si Si O Si O Si Hf O O O Hf Hf O O O O O O Hf Hf O O O O O O O O O O O O O O O Hf Hf O O Hf Hf O O Hf Hf O O O Hf O O Hf Hf Hf O Hf O O O O O Hf O O Hf Hf O Hf O O O O Hf Hf O O Hf Hf O O O O Pb Pb O Pb O O O Ce Pb O Ce O Pb Pb", "tags": "000100110111100000111011001101010000010101100100101111111100111110000000112212212121222121111221222222112111122221221122112121122211211112121112111111111111111111", "positions_angstrom": [[3.497, 2.172, 6.451], [4.709, 10.22, 8.778], [0.591, 2.062, 8.813], [7.424, 2.562, 9.488], [2.102, 1.363, 6.461], [1.678, 7.81, 5.353], [0.908, 2.002, 10.394], [2.141, 1.719, 12.742], [9.574, 1.588, 8.469], [8.74, 0.677, 10.724], [6.069, 3.395, 9.349], [6.973, 3.871, 14.258], [5.564, 3.838, 10.794], [1.025, 2.388, 5.795], [9.637, 4.157, 6.544], [4.038, 8.484, 6.005], [7.383, 0.137, 8.42], [5.687, 0.768, 6.611], [4.425, 8.6, 10.748], [4.157, 4.422, 11.346], [10.07, 6.006, 10.567], [10.448, 8.305, 9.086], [4.432, 10.202, 10.368], [5.938, 2.617, 14.257], [1.365, 6.654, 7.733], [8.922, 6.267, 8.164], [8.167, 7.745, 10.274], [2.235, 7.677, 10.015], [2.509, 8.99, 6.111], [9.29, 9.176, 12.259], [2.26, 10.498, 5.586], [3.087, 0.554, 10.628], [4.19, 7.248, 8.382], [8.236, 1.189, 9.288], [9.948, 6.637, 5.818], [6.011, 10.142, 7.752], [7.526, 5.428, 6.124], [3.806, 7.327, 9.95], [5.747, 3.474, 6.526], [2.799, 6.842, 14.542], [4.978, 2.168, 7.065], [6.061, 5.18, 14.791], [4.119, 4.686, 12.906], [4.911, 2.234, 8.708], [9.001, 5.64, 6.672], [7.897, 4.074, 12.96], [5.216, 6.1, 6.486], [1.629, 1.094, 8.009], [0.832, 1.953, 13.695], [0.963, 3.523, 8.172], [1.412, 6.654, 15.291], [9.432, 7.053, 9.492], [6.202, 10.216, 12.691], [2.353, 1.9, 11.15], [8.134, 8.082, 11.862], [4.042, 5.913, 10.656], [8.356, 6.814, 12.82], [3.053, 3.333, 10.861], [6.573, 4.87, 8.578], [2.074, 9.091, 7.664], [7.59, 0.534, 13.04], [6.704, 8.72, 12.255], [10.159, 0.997, 13.079], [0.893, 8.009, 16.096], [8.999, 0.277, 12.26], [6.244, 4.941, 6.971], [4.938, 7.596, 7.013], [1.471, 7.997, 8.659], [6.199, 8.6, 7.286], [1.042, 6.544, 6.134], [1.518, 5.007, 5.851], [0.704, 3.779, 6.57], [9.873, 9.856, 19.988], [4.731, 6.054, 20.583], [6.433, 7.45, 22.367], [9.933, 4.927, 22.177], [6.526, 4.696, 20.095], [8.183, 6.335, 22.659], [8.179, 10.214, 24.113], [8.257, 3.482, 20.531], [6.433, 4.926, 22.175], [1.2, 6.025, 20.435], [2.933, 7.449, 22.368], [5.3, 10.176, 13.998], [4.682, 6.336, 22.659], [1.181, 1.087, 22.645], [8.186, 7.775, 24.179], [8.138, 6.101, 20.449], [9.932, 2.206, 22.359], [10.591, 6.293, 14.333], [8.153, 11.295, 20.525], [10.038, 3.339, 18.502], [3.136, 6.093, 18.608], [4.68, 10.215, 24.116], [4.683, 7.774, 24.182], [1.19, 3.535, 20.446], [6.43, 10.178, 22.163], [4.681, 4.961, 24.128], [9.933, 7.452, 22.357], [4.68, 2.519, 24.173], [9.933, 10.181, 22.161], [6.433, 8.924, 23.749], [4.68, 7.442, 19.031], [4.849, 3.579, 19.889], [2.933, 10.176, 22.162], [8.136, 7.382, 18.737], [9.978, 4.748, 20.092], [2.74, 3.28, 18.478], [4.562, 11.358, 20.257], [1.181, 6.335, 22.658], [9.933, 8.923, 23.744], [1.183, 4.961, 24.13], [1.182, 2.518, 24.176], [7.926, 3.76, 15.612], [2.933, 8.924, 23.75], [2.932, 2.202, 22.357], [4.66, 8.837, 20.449], [4.495, 2.141, 18.392], [9.932, 3.668, 23.757], [6.432, 3.668, 23.755], [2.657, 11.275, 18.365], [1.142, 2.113, 19.048], [8.181, 4.961, 24.131], [9.693, 8.611, 18.289], [2.931, 4.925, 22.174], [6.236, 6.087, 18.53], [9.826, 6.044, 18.551], [4.681, 1.086, 22.643], [1.178, 7.774, 24.179], [6.432, 2.202, 22.361], [8.297, 2.154, 19.014], [2.984, 4.69, 20.026], [8.182, 2.519, 24.177], [2.916, 9.952, 19.994], [1.223, 11.296, 20.549], [7.356, 3.835, 18.305], [1.158, 8.83, 20.025], [1.181, 10.214, 24.115], [6.702, 4.976, 16.812], [8.182, 1.089, 22.644], [3.176, 8.67, 18.318], [8.108, 8.828, 20.245], [6.385, 10.066, 19.985], [2.932, 3.668, 23.753], [7.938, 6.717, 16.694], [9.922, 0.864, 18.616], [0.346, 3.5, 13.527], [6.325, 8.65, 18.469], [6.451, 0.825, 15.589], [3.884, 3.394, 15.134], [1.439, 5.549, 16.488], [9.145, 8.004, 15.303], [6.502, 1.177, 18.554], [5.566, 0.352, 11.325], [5.081, 3.759, 17.051], [1.182, 7.275, 18.369], [2.682, 10.347, 16.148], [1.216, 1.649, 15.232], [9.713, 5.146, 12.532], [4.428, 1.274, 16.458], [4.744, 6.764, 13.541], [10.414, 3.884, 16.114]]}, "run_times": ["melt and quench of 2 cells with the learned potential PET-MAD, 64 runs (162 atoms): 2,190 to 7,304 s each on 4 vCPUs (AMD EPYC, Intel Xeon).", "r²SCAN relaxation, 128 runs (162 atoms): 320 to 14,587 s each on 16 vCPUs (AMD EPYC, Intel Xeon).", "HSE06 single point, 3 runs (162 atoms): 591 to 923 s each on 16 vCPUs (AMD EPYC)."]}